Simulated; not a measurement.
{"formula": "NbO2F", "space_group": "P2_12_12_1", "property": "Bader charges", "method": {"name": "r²SCAN, with Bader's analysis of the density", "program": "our DFT code", "known_error": "In our tests on over 100 crystals, our DFT code's and VASP's mean charges of an element differed by 0.01 e in the median, and by about 0.3 e at most, in perchlorates, where our DFT code's match a calculation with all the electrons."}, "notes": ["A Bader charge is not an oxidation state: in a salt it's usually smaller, and in an alloy it also counts how the atoms share the space.", "Our own script averages the atoms' charges, and gives any maximum of the density on a bond between two like atoms of a non-metal or metalloid to those atoms.", "The remaining notes are on the crystal's structure and ground state.", "In a wide-gap oxide of Ti, V, Nb, Ta, Mo or W, the gap in r²SCAN is typically 0 to 15% below the measured edge of absorption, by our tests."], "caution": "The crystal's structure or ground state is in some doubt; see the notes after the results.", "values": {"mean_charges_e": {"Nb": 2.94, "O": -1.09, "F": -0.76}, "mean_basin_volumes_Å3": {"Nb": 9.2, "O": 14.5, "F": 13.4}}, "structure": {"cell": {"a": 4.715, "b": 4.987, "c": 8.806}, "sites": [["Nb", "4a", 0.2104, 0.2658, 0.1528], ["O", "4a", -0.0058, 0.5668, 0.1851], ["O", "4a", 0.0021, 0.6192, 0.5021], ["F", "4a", 0.0021, 0.051, 0.6903]], "relaxed_in": "r²SCAN", "starting_structure": "a calculated one from the Alexandria database"}, "ground_state": {"method": "r²SCAN", "program": "our DFT code", "energy_above_hull_meV_per_atom": 47, "magnetic_order": "none"}, "notes_on_the_results": {"notes": ["The remaining notes are on the crystal's structure and ground state.", "The crystal's relaxation moved far from the starting structure.", "The crystal lies 47 meV per atom above another structure of this formula, one from our own calculations in space group P3_121."]}, "run_times": {"this_property": ["Our DFT code, r²SCAN single point with Bader charges (16 atoms, 180 k-points): 45 s on 4 vCPUs (Intel Xeon)."]}}